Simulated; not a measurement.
{"series": "Binding of C₂H₈N₂, to give Mn(II) with n × ethylenediamine, at a net charge of +2", "what_changes": "the number of ligands, n", "about": "These values are gathered from the members' own records, and the series may have further members that aren't given here. A pair of members is compared in the methods that have both. The methods disagree on it if two put it in opposite orders, each by more than any stated margin, and it's otherwise too close to tell if one is within that margin. Signs are counted likewise. A percentage is null where the mean size is within the margin. Agreement between methods doesn't show that they're right.", "quantities": [{"quantity": "log₁₀ K of binding, with 12 outer waters", "methods_and_checks": ["Single points in def2-TZVPD and SMD water, with any CCSD(T) in a local approximation (DLPNO) and near its basis limit, on B3LYP-D4's structures and vibrations of the lowest forms that a learned potential proposed, at 25 °C. Any CCSD(T) has ωB97M-V's outer waters. All methods share their arrangements, which scatter by about 6 kJ/mol a solute, so small differences between members may be chance. Against 553 binding constants that were measured, or follow from measured constants, ωB97M-V's values with 12 outer waters were 2.5 powers of ten off on average (50% of their mean size), with a mean error of +1.8. The other methods' average misses were: PBE0-D3(BJ) 3.3, r²SCAN-D4 2.9, CCSD(T) 2.5 (on 131). Between like-charged cases that differ only in the ion or the ligand, the 2741 changes were off by 67% of their measured mean size, and 92% of the 1754 of a power of ten or more had the right sign. Within one oxidation state, the 2708 changes were off by 67% of their measured mean size, and 92% of the 1736 of a power of ten or more had the right sign. The check of ωB97M-V, whose marks were 2 powers of ten, 50% and 85%, was missed."], "members": [{"member": "n = 1", "note": "[Mn(H₂O)₆]²⁺ + C₂H₈N₂ ⇌ [Mn(C₂H₈N₂)(H₂O)₄]²⁺ + 2 H₂O. Its record lists a doubt.", "ωB97M-V": 6.8, "PBE0-D3(BJ)": 7.6, "r²SCAN-D4": 6.1}, {"member": "n = 2", "note": "[Mn(C₂H₈N₂)(H₂O)₄]²⁺ + C₂H₈N₂ ⇌ [Mn(C₂H₈N₂)₂(H₂O)₂]²⁺ + 2 H₂O. Its record lists a doubt.", "ωB97M-V": 5.1, "PBE0-D3(BJ)": 6.2, "r²SCAN-D4": 4.6}], "agreement": {"margin": 0.5, "all methods": {"on_each_member's_sign": {"agree": 2, "disagree": 0}, "on_each_pair's_order": {"agree": 1, "disagree": 0}}, "PBE0-D3(BJ) against ωB97M-V": {"on_each_member's_sign": {"agree": 2, "disagree": 0}, "on_each_pair's_order": {"agree": 1, "disagree": 0}, "mean_difference": 0.95, "mean_absolute_difference_as_percent_of_the_mean_size": 16.0, "mean_absolute_difference_in_changes_between_members_as_percent_of_their_mean_size": 17.6}, "r²SCAN-D4 against ωB97M-V": {"on_each_member's_sign": {"agree": 2, "disagree": 0}, "on_each_pair's_order": {"agree": 1, "disagree": 0}, "mean_difference": -0.6, "mean_absolute_difference_as_percent_of_the_mean_size": 10.1, "mean_absolute_difference_in_changes_between_members_as_percent_of_their_mean_size": 11.8}}}, {"quantity": "log₁₀ K of binding, with no outer waters", "methods_and_checks": ["Single points in def2-TZVPD and SMD water, with any CCSD(T) in a local approximation (DLPNO) and near its basis limit, on B3LYP-D4's structures and vibrations of the lowest forms that a learned potential proposed, at 25 °C. Each species' form was chosen by ωB97M-V, allowing for outer waters, and so needn't be its lowest without them, or in another method. Against 553 binding constants that were measured, or follow from measured constants, ωB97M-V's values with no outer waters were 9.3 powers of ten off on average (185% of their mean size), with a mean error of +9.3. The other methods' average misses were: PBE0-D3(BJ) 10.0, r²SCAN-D4 10.1, LC-ωPBE-D3(BJ) 10.4, CCSD(T) 9.1 (on 188). Between like-charged cases that differ only in the ion or the ligand, the 2741 changes were off by 121% of their measured mean size, and 93% of the 1754 of a power of ten or more had the right sign. Within one oxidation state, the 2708 changes were off by 120% of their measured mean size, and 93% of the 1736 of a power of ten or more had the right sign. The check of ωB97M-V, whose marks were 2 powers of ten, 50% and 85%, was missed."], "members": [{"member": "n = 1", "note": "[Mn(H₂O)₆]²⁺ + C₂H₈N₂ ⇌ [Mn(C₂H₈N₂)(H₂O)₄]²⁺ + 2 H₂O. Its record lists a doubt.", "ωB97M-V": 8.7, "PBE0-D3(BJ)": 9.7, "r²SCAN-D4": 8.5, "LC-ωPBE-D3(BJ)": 10.9}, {"member": "n = 2", "note": "[Mn(C₂H₈N₂)(H₂O)₄]²⁺ + C₂H₈N₂ ⇌ [Mn(C₂H₈N₂)₂(H₂O)₂]²⁺ + 2 H₂O. Its record lists a doubt.", "ωB97M-V": 7.3, "PBE0-D3(BJ)": 8.2, "r²SCAN-D4": 7.1, "LC-ωPBE-D3(BJ)": 9.3}], "agreement": {"margin": 0.5, "all methods": {"on_each_member's_sign": {"agree": 2, "disagree": 0}, "on_each_pair's_order": {"agree": 1, "disagree": 0}}, "PBE0-D3(BJ) against ωB97M-V": {"on_each_member's_sign": {"agree": 2, "disagree": 0}, "on_each_pair's_order": {"agree": 1, "disagree": 0}, "mean_difference": 0.95, "mean_absolute_difference_as_percent_of_the_mean_size": 11.9, "mean_absolute_difference_in_changes_between_members_as_percent_of_their_mean_size": 7.1}, "r²SCAN-D4 against ωB97M-V": {"on_each_member's_sign": {"agree": 2, "disagree": 0}, "on_each_pair's_order": {"agree": 1, "disagree": 0}, "mean_difference": -0.2, "mean_absolute_difference_as_percent_of_the_mean_size": 2.5, "mean_absolute_difference_in_changes_between_members_as_percent_of_their_mean_size": 0.0}, "LC-ωPBE-D3(BJ) against ωB97M-V": {"on_each_member's_sign": {"agree": 2, "disagree": 0}, "on_each_pair's_order": {"agree": 1, "disagree": 0}, "mean_difference": 2.1, "mean_absolute_difference_as_percent_of_the_mean_size": 26.3, "mean_absolute_difference_in_changes_between_members_as_percent_of_their_mean_size": 14.3}}}, {"quantity": "the product's shortest bond from the centre to that ligand, in Å", "methods_and_checks": ["B3LYP-D4 in C-PCM water, with no outer waters. Each species' form was chosen by ωB97M-V, allowing for outer waters, and so needn't be its lowest without them, or in another method."], "members": [{"member": "n = 1", "note": "In [Mn(C₂H₈N₂)(H₂O)₄]²⁺.", "B3LYP-D4": 2.249}, {"member": "n = 2", "note": "In [Mn(C₂H₈N₂)₂(H₂O)₂]²⁺.", "B3LYP-D4": 2.265}]}]}